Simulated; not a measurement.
{"formula": "BaGd2Si3O10", "space_group": "P2_1/m", "property": "band gap and magnetic moments under pressure", "method": {"name": "r²SCAN, from cells of slightly less and more volume with the shape and atoms relaxed, at 0 K", "program": "dft", "known_error": "In our tests of r²SCAN on nine mostly stiff crystals without moments, the gap's dE/d ln V was on average 1.0 eV from the measured one and its dE/dP 7 meV per GPa, though a soft crystal's error per GPa can be many times that, and those tests say nothing of a magnet's slopes."}, "notes": ["The remaining notes are on the crystal's structure and ground state.", "The gap in r²SCAN is typically 20 to 30% too narrow, by our tests.", "r²SCAN can choose the wrong magnetic order, or give one to a crystal that really has none."], "caution": "Some of these results are doubtful; see the notes after them.", "structure": {"cell": {"a": 5.451, "b": 12.248, "c": 6.94, "beta": 106.4}, "sites": [["Ba", "2e", 0.2361, 0.25, 0.4841], ["Gd", "4f", 0.1612, 0.5976, 0.1872], ["Si", "2e", 0.4148, 0.25, 0.0113], ["Si", "4f", 0.3047, 0.5638, 0.7146], ["O", "2e", 0.1243, 0.25, 0.8662], ["O", "2e", 0.6207, 0.25, 0.8839], ["O", "4f", 0.1027, 0.5538, 0.8492], ["O", "4f", 0.1684, 0.626, 0.5073], ["O", "4f", 0.4253, 0.0531, 0.6878], ["O", "4f", 0.4505, 0.1428, 0.1593]], "relaxed_in": "r²SCAN", "starting_structure": "a measured one from the Crystallography Open Database"}, "values": {"gap_slope_with_pressure_meV_per_GPa": null, "gap_slope_with_log_volume_eV": null, "least_direct_gap_slope_with_log_volume_eV": -3.54, "log_moment_slope_with_log_volume": 0.01, "hydrostatic_bulk_modulus_GPa": 89.6}, "ground_state": {"method": "r²SCAN", "program": "dft", "energy_above_hull_meV_per_atom": 4, "band_gap_eV": 5.08, "magnetic_order": "antiferromagnetic"}, "notes_on_the_results": {"notes": ["With 2% less and more volume (steps of 0.02 in ln V), and the shape and atoms relaxed, in the same magnetic order, the pressure changes by +1.86 and −1.72 GPa, which is a bulk modulus of 89.6 GPa. Each 1% of volume changes a by 0.29%, b by 0.51% and c by 0.21%, and the angles too.", "The r²SCAN gap changes by +67 meV when squeezed and by −75 meV when stretched. Those make no single slope, as the top of the valence bands moves to another k-point when squeezed. The squeezed side alone gives a dE/d ln V of −3.36 eV and the stretched side −3.77, and neither counts as a result.", "The least direct gap changes by +67 meV when squeezed and by −75 meV when stretched, so its dE/d ln V is −3.54 eV and its dE/dP is 39.5 meV per GPa.", "The integral of the spin density's size, which is 0.88 μB per atom, changes by −0.03% when squeezed and by +0.03% when stretched, so d ln m/d ln V is 0.01."]}, "run_times": {"this_property": ["r²SCAN relaxation in a fixed cell, 7 runs (32 atoms, 80 k-points, spin-polarised): from 1.7 min to 3.0 min (both of those: 5 steps) on 16 vCPUs (AMD EPYC), summing to 15 min.", "r²SCAN single point with band energies, 3 runs (32 atoms, 80 k-points, spin-polarised): from 62 s (bands at 31 k-points) to 74 s (bands at 37 k-points) on 16 vCPUs (AMD EPYC), summing to 3.5 min.", "Together these used 5.1 vCPU-hours."]}}